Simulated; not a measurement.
{"title": "Dissociative adsorption, on bare TiN(100): Hf(NEtMe)₄ dissociates at its bond to NEtMe", "sort": "dissociative adsorption", "process": "Steps of this sort occur in chemical vapour and atomic layer deposition. These molecules and this surface are one of many combinations that were calculated for comparison, and need not be a working process.", "equation": "Hf(NEtMe)₄ → Hf(NEtMe)₃* + NEtMe*", "notation": "A star marks what is bound to the surface. NEtMe is ethylmethylamido.", "surface": "bare TiN(100)", "molecules": ["Hf(NEtMe)₄, tetrakis(ethylmethylamido)hafnium (TEMAH)"], "series": [{"series": "on several surfaces: Hf(NEtMe)₄ dissociates at its bond to NEtMe", "what_changes": "the surface", "here": "bare TiN(100)"}, {"series": "on bare TiN(100): M(NEtMe)₄ dissociates at its bond to NEtMe", "what_changes": "the central atom M", "here": "Hf"}, {"series": "on bare TiN(100): HfL₄ dissociates at its bond to L", "what_changes": "the ligand L", "here": "NEtMe"}], "method": {"slab": "The slab was cut from the bulk crystal, with 4 atomic layers. The lowest 2 are held at the bulk's places. The cell has r²SCAN+rVV10's own lattice constants. For this record DFT relaxed all but the 52 held atoms of the slab's 104 (Ti₅₂N₅₂), in a periodic cell of 10.77 by 10.77 Å at 90° (1.16 nm²) that is 27.5 Å high.", "dft": "Plane-wave PAW DFT in our DFT code, with a cutoff of 510 eV (around which the plane waves fade out), a 3×3 mesh of k-points centred on Γ, Gaussian smearing of 0.2 eV and a dipole correction. Each gas is one molecule in a box, at the same cutoff. Structures were converged on r²SCAN+rVV10's own forces, to 0.03 eV/Å unless a doubt says otherwise, by our optimiser, in which a learned potential only chooses the next point. Each energy is then a single point with a search for lower electronic states, magnetic ones included. The values in rev-vdW-DF2 and RPBE are such single points on r²SCAN+rVV10's structures, and not those methods' own minima or saddles. RPBE has no dispersion term, so can put a state that dispersion binds, as it does a large adsorbed molecule, far too high.", "search": "Paths were searched with the potential PET-MAD (PET-MAD-S 1.6, learned from r²SCAN without spin), with D3(BJ) added. From 8 choices of reacting atoms it relaxed 320 poses with the bonds half made, tried to climb from 49 of them to saddles, and drove the bonds from 20 other starts, and found 13 paths, repeats included. The choices were of these sorts: with the molecule's Hf brought to an N atom bonded to five Ti, and its N to a Ti atom bonded to five N; over one Ti atom; with the molecule's Hf brought to a Ti atom bonded to five N, and its N to a Ti atom bonded to five N; with only the ligand brought to a Ti atom bonded to five N. A second learned potential made 192 further searches for saddles and relaxed 200 poses of the adsorbed gas. 6 of the lowest paths were then tried in DFT. The record gives one that runs downhill from the gas if there is one, and otherwise the lowest, preferring those without side reactions. Each saddle has a negative curvature in DFT, and was followed down on both sides. A lower path, or another reaction altogether, may exist. Any barrier between the gas and the path's start wasn't searched for in DFT.", "zero_point_terms": "They are harmonic, from the vibrations of 17 atoms at and around the reacting bonds, with all the others held. Each is for r²SCAN+rVV10's own states, and needn't suit a method whose value is between others. None is given for a value whose free molecule isn't wholly among those atoms.", "warnings": "The optimiser's points go through the program's interface for dynamics, which can warn of a trajectory's energy whenever the search jumps to an unrelated structure. A real change of electronic state at a given structure shows against its single point, and is then listed as a doubt."}, "known_errors": ["This sort of step missed our check against measurements. Against 10 barriers from the gas to the dissociation of H₂, CH₄ and NH₃ on elemental metals, derived from experiments, r²SCAN+rVV10 was off by 0.34 eV on average (55% of their mean size), and too low in 9. Of 24 differences over 0.3 eV between those cases, r²SCAN+rVV10 had the right sign in 24, and was off by 0.26 eV (35%) on average. Most of the references are for a rigid face, where ours relaxes. That of H₂ on Ru is on the way in from the gas, where ours is a later saddle. No precursor was checked.", "In 97 random steps of this kind, searched with one potential, a second search with twice the tries found a path more than 0.1 eV lower, or one with no barrier, in 16, where barriers averaged 0.9 eV. Three slower ones hadn't ended, and neither search can find a mechanism that wasn't among its routes.", "On our structures, mostly of non-metals, VASP's single points repeated 133 of r²SCAN+rVV10's barriers to 0.008 eV on average (1% of their mean size), and 159 reaction energies to 0.012 eV (1%). A finer k-mesh moved such values by under 0.01 eV on average (under 1%), and by 0.17 eV at most.", "Reactions weren't tested so.", "Energies are electronic ones, extrapolated to no smearing, with no zero-point, thermal or entropy terms and no spin–orbit coupling. They hold for this slab and coverage, and the slab's size wasn't varied for this case."], "doubts": ["Some of these results are doubtful; see the notes after them."], "reacting_bonds": {"site_and_mechanism": "with the molecule's Hf brought to a Ti atom bonded to five N, and its N to a Ti atom bonded to five N", "bonds_to_break": ["Hf105–N120"], "pairs_that_the_search_drew_together": ["Hf105–Ti82", "N120–Ti86"]}, "outcome": "One saddle was found on the path.", "values": [{"quantity": "barrier", "definition": "The energy of the saddle less that of the adsorbed complex. The path itself starts 0.05 eV above the latter, and no barrier between those two was calculated.", "eV": {"r²SCAN+rVV10": 1.04, "rev-vdW-DF2": 0.98, "RPBE": 1.07}, "agreement": "The slab's 2 methods with dispersion span 0.06 eV, or 6% of r²SCAN+rVV10's value.", "zero_point_term_to_add_eV": {"r²SCAN+rVV10": -0.01}}, {"quantity": "saddle's energy from the gas", "definition": "The energy of the saddle less that of the reactants apart. It's negative where the saddle lies below the gas's level.", "eV": {"r²SCAN+rVV10": -1.79, "rev-vdW-DF2": -1.32, "RPBE": 2.39}, "agreement": "The slab's 2 methods with dispersion agree on the sign, and span 0.47 eV, or 26% of r²SCAN+rVV10's value. RPBE, without dispersion, has the opposite sign to r²SCAN+rVV10."}, {"quantity": "reverse barrier", "definition": "The energy of the saddle less that of the path's end.", "eV": {"r²SCAN+rVV10": 0.62, "rev-vdW-DF2": 0.62, "RPBE": 0.87}, "agreement": "The slab's 2 methods with dispersion span 0.00 eV, or 0% of r²SCAN+rVV10's value.", "zero_point_term_to_add_eV": {"r²SCAN+rVV10": -0.02}}, {"quantity": "largest rise", "definition": "Each method's own largest rise from one state to a later one, between the reactants and the products, among the states that it calculated. In r²SCAN+rVV10 it's from the adsorbed complex to the saddle.", "eV": {"r²SCAN+rVV10": 1.04, "rev-vdW-DF2": 0.98, "RPBE": 2.39}, "agreement": "The slab's 2 methods with dispersion span 0.06 eV, or 6% of r²SCAN+rVV10's value.", "zero_point_term_to_add_eV": {"r²SCAN+rVV10": -0.01}}, {"quantity": "adsorption energy", "definition": "The energy of the adsorbed complex less that of the reactants apart. It's negative where the gas binds, before it reacts. Only places near the reacting sites were searched.", "eV": {"r²SCAN+rVV10": -2.83, "rev-vdW-DF2": -2.3, "RPBE": 1.32}, "agreement": "The slab's 2 methods with dispersion agree on the sign, and span 0.53 eV, or 19% of r²SCAN+rVV10's value. RPBE, without dispersion, has the opposite sign to r²SCAN+rVV10."}, {"quantity": "reaction energy", "definition": "The energy of the path's end less that of the reactants apart. It's negative where the step releases energy. The product is the minimum in which this path ends, and may not be the lowest.", "eV": {"r²SCAN+rVV10": -2.41, "rev-vdW-DF2": -1.94, "RPBE": 1.52}, "agreement": "The slab's 2 methods with dispersion agree on the sign, and span 0.47 eV, or 20% of r²SCAN+rVV10's value. RPBE, without dispersion, has the opposite sign to r²SCAN+rVV10."}, {"quantity": "reaction energy to the lowest product found", "definition": "The same equation's energy, to the lowest product of a separate search over sites and conformers, which a learned potential proposed and DFT relaxed. No path to that product was calculated. This case's series take this value. Its route or site, before it relaxed: with the molecule's Hf brought to a Ti atom bonded to five N, and its N to a Ti atom bonded to five N. In it Ti82 is bonded to N69, N94, N95, N103 and N104; Ti86 is bonded to N120, N99, N95, N93, N94 and N73; Hf105 is bonded to N132, N104, N144 and N108; N120 is bonded to C121, C119 and Ti86.", "eV": {"r²SCAN+rVV10": -2.64, "rev-vdW-DF2": -2.14, "RPBE": 1.43}, "agreement": "The slab's 2 methods with dispersion agree on the sign, and span 0.50 eV, or 19% of r²SCAN+rVV10's value. RPBE, without dispersion, has the opposite sign to r²SCAN+rVV10."}], "notes": ["No rate is given, since the barrier or the vibrations that were calculated don't support one.", "RPBE's values are less sure, since the program warned of the adsorbed complex (density in vacuum)."], "states": {"about": "All of these are r²SCAN+rVV10's, unless a key names another method. An atom's number is its place in the cell, and a bonded neighbour is any atom within about 1.3 times the sum of the covalent radii, which at a saddle can be a mere contact. Energies count from the surface before the step, with any arriving gas far away. An imaginary wavenumber is from DFT's curvature along a direction that the optimiser's model gave, so its size is a lower limit. Where a molecule has no bound empty level, its LUMO is a state of its box. A d band's centre is taken from 10 eV below the Fermi level to 5 eV above. The dipole is the whole cell's, and is positive where its positive end is on top.", "in_order": [{"state": "the surface before the step", "is": "a minimum", "bonded_neighbours_Å": {"Ti82": "N69 2.00, N104 2.12, N95 2.12, N103 2.12, N94 2.12", "Ti86": "N73 2.00, N93 2.12, N94 2.12, N95 2.12, N99 2.12"}, "bader_charges_e": {"Ti82": 1.84, "Ti86": 1.84}, "work_function_eV": 2.79, "d_band_centres_from_the_fermi_level_eV": {"Ti82": 0.6, "Ti86": 0.6}, "dipole_e_Å": -0.14}, {"state": "the arriving gas", "is": "a molecule of HfC₁₂H₃₂N₄", "lengths_Å": {"Hf105–N120": 2.03}, "bonded_neighbours_Å": {"Hf105": "N120 2.03, N108 2.04, N144 2.05, N132 2.05", "N120": "C119 1.45, C121 1.45, Hf105 2.03"}, "bader_charges_e": {"Hf105": 2.41, "N120": -1.27}, "homo_lumo_gap_eV": {"r²SCAN+rVV10": 4.32}}, {"state": "the adsorbed complex", "is": "a minimum off the path, the lowest that was found with the gas whole, which may lie at another site", "energy_eV": -2.83, "lengths_Å": {"Hf105–N120": 2.19, "Hf105–N95": 2.28, "Hf105–Ti82": 3.02}, "bonded_neighbours_Å": {"Ti82": "N103 2.06, N69 2.08, N94 2.13, N104 2.13, N95 2.21, N132 2.46", "N95": "Ti83 2.16, Ti86 2.17, Ti82 2.21, Ti61 2.21, Ti87 2.21, Hf105 2.28", "Hf105": "N132 2.11, N108 2.12, N120 2.19, N144 2.21, N95 2.28, C121 2.85", "N120": "C121 1.46, C119 1.48, Hf105 2.19, Ti86 2.32"}, "bader_charges_e": {"Ti82": 1.79, "N95": -1.89, "Hf105": 2.37, "N120": -1.24, "sum over the atoms from the gas": -0.23}, "work_function_eV": 2.32, "dipole_e_Å": 0.14, "other_bonds_since_the_reactants": "Ti82–N132, Ti83–N144 and N95–Hf105 formed"}, {"state": "the path's start", "is": "a minimum", "energy_eV": -2.78, "lengths_Å": {"Hf105–N120": 2.21, "Hf105–Ti82": 3.03, "N120–Ti86": 2.32}, "other_bonds_since_the_reactants": "Ti82–N132, Ti83–N144 and N95–Hf105 formed"}, {"state": "the saddle", "is": "a saddle", "energy_eV": -1.79, "lengths_Å": {"Hf105–N120": 3.5, "Hf105–Ti82": 3.07, "N120–Ti86": 2.23}, "imaginary_wavenumber_per_cm": 145, "bonded_neighbours_Å": {"Ti82": "N103 2.05, N94 2.09, N69 2.12, N104 2.18, N95 2.22, N132 2.38", "Ti86": "N93 2.05, N99 2.08, N73 2.18, N94 2.21, N120 2.23, N95 2.25", "Hf105": "N108 2.05, N95 2.10, N144 2.13, N132 2.14, C107 2.78", "N120": "C119 1.46, C121 1.46, Ti86 2.23"}, "bader_charges_e": {"Ti82": 1.84, "Ti86": 1.88, "Hf105": 2.23, "N120": -1.2, "sum over the atoms from the gas": -0.35}, "work_function_eV": 2.18, "dipole_e_Å": 0.23, "other_bonds_since_the_reactants": "Ti82–N132, Ti83–N144 and N95–Hf105 formed"}, {"state": "the path's end", "is": "a minimum", "energy_eV": -2.41, "lengths_Å": {"Hf105–N120": 5.1, "Hf105–Ti82": 3.04, "N120–Ti86": 3.75}, "bonded_neighbours_Å": {"Ti82": "N103 2.03, N69 2.10, N94 2.10, N104 2.16, N95 2.23, N132 2.45", "Ti86": "N73 2.00, N93 2.04, N99 2.11, N94 2.14, N95 2.23", "Hf105": "N108 2.04, N95 2.08, N144 2.11, N132 2.12, C107 2.82, C131 2.82", "N120": "C121 1.44, C119 1.44, Ti85 1.97"}, "bader_charges_e": {"Ti82": 1.82, "Ti86": 1.77, "Hf105": 2.21, "N120": -1.18, "sum over the atoms from the gas": -0.28}, "work_function_eV": 2.12, "dipole_e_Å": 0.27, "other_bonds_since_the_reactants": "Ti82–N132, Ti83–N144, Ti85–N120 and N95–Hf105 formed"}]}, "structures": {"about": "Positions in Å of the reacting groups and the atoms that hold them, with the vacuum along +z. The slab is periodic in its plane, so two bonded atoms may be printed a cell apart. The minima and saddles are r²SCAN+rVV10's.", "the path's start": "N69 9.94 4.14 10.25; N73 12.42 2.49 10.27; Ti82 9.86 4.11 12.36; Ti83 11.62 6.68 12.38; Ti85 14.93 0.82 12.22; Ti86 12.49 2.47 12.42; N93 12.85 0.41 12.39; N94 10.35 2.05 12.38; N95 12.00 4.57 12.58; N99 14.52 2.90 12.31; N103 7.83 3.72 12.33; N104 9.50 6.22 12.39; Hf105 11.57 4.57 14.82; C106 10.98 3.11 18.84; C107 10.71 4.32 17.94; N108 11.71 4.60 16.93; C109 12.90 5.12 17.58; H110 11.94 3.20 19.36; H111 10.20 3.02 19.60; H112 11.00 2.18 18.26; H113 10.59 5.20 18.60; H114 9.73 4.18 17.47; H115 13.64 5.47 16.86; H116 12.65 5.98 18.23; H117 13.41 4.38 18.22; C118 13.78 0.61 15.63; C119 12.61 1.58 15.54; N120 12.84 2.77 14.69; C121 14.10 3.39 15.11; H122 13.48 -0.26 16.23; H123 14.66 1.05 16.10; H124 14.06 0.23 14.64; H125 11.75 1.04 15.14; H126 12.35 1.91 16.56; H127 14.19 3.40 16.20; H128 14.16 4.45 14.77; H129 14.99 2.91 14.68; C130 8.03 2.04 15.38; C131 9.44 2.62 15.29; N132 9.56 3.99 14.72; C133 8.47 4.85 15.15; H134 7.47 2.10 14.44; H135 7.42 2.55 16.13; H136 8.10 0.99 15.66; H137 9.87 2.57 16.29; H138 10.03 1.96 14.65; H139 8.64 5.87 14.80; H140 8.35 4.89 16.24; H141 7.51 4.51 14.73; C142 10.35 7.56 16.67; C143 10.66 7.62 15.18; N144 11.77 6.77 14.68; C145 13.01 7.40 15.15; H146 9.60 8.32 16.90; H147 11.23 7.78 17.29; H148 9.96 6.59 16.98; H149 10.89 8.65 14.90; H150 9.76 7.35 14.63; H151 13.03 7.51 16.23; H152 13.13 8.41 14.72; H153 13.89 6.82 14.84", "the saddle": "N69 9.95 4.14 10.27; N73 12.43 2.49 10.29; Ti82 9.87 4.07 12.38; Ti83 11.57 6.73 12.33; Ti85 14.89 0.84 12.30; Ti86 12.55 2.38 12.47; N93 12.82 0.36 12.28; N94 10.37 2.04 12.39; N95 12.03 4.57 12.58; N99 14.55 2.94 12.25; N103 7.85 3.72 12.37; N104 9.51 6.22 12.38; Hf105 11.79 4.86 14.65; C106 12.49 3.74 18.37; C107 12.22 4.88 17.39; N108 13.09 4.92 16.23; C109 14.44 5.33 16.54; H110 13.49 3.83 18.79; H111 11.78 3.76 19.20; H112 12.42 2.78 17.87; H113 12.26 5.84 17.93; H114 11.17 4.79 17.05; H115 15.00 5.50 15.62; H116 14.44 6.28 17.10; H117 14.99 4.59 17.13; C118 14.05 -0.15 15.86; C119 13.01 0.81 15.29; N120 13.54 1.84 14.40; C121 14.63 2.52 15.09; H122 13.57 -0.90 16.49; H123 14.78 0.37 16.48; H124 14.59 -0.67 15.06; H125 12.24 0.24 14.75; H126 12.49 1.28 16.15; H127 14.38 2.73 16.13; H128 14.85 3.48 14.61; H129 15.57 1.94 15.09; C130 8.78 1.76 15.34; C131 10.01 2.66 15.38; N132 9.83 3.99 14.75; C133 8.66 4.64 15.33; H134 8.14 1.98 14.48; H135 8.14 1.91 16.21; H136 9.07 0.70 15.31; H137 10.31 2.78 16.44; H138 10.84 2.17 14.87; H139 8.55 5.65 14.95; H140 8.71 4.68 16.43; H141 7.74 4.10 15.07; C142 9.92 7.70 16.54; C143 10.22 7.68 15.05; N144 11.44 6.96 14.64; C145 12.59 7.71 15.14; H146 8.98 8.23 16.71; H147 10.69 8.23 17.11; H148 9.82 6.70 16.95; H149 10.32 8.72 14.69; H150 9.37 7.24 14.52; H151 12.61 7.77 16.24; H152 12.54 8.74 14.76; H153 13.53 7.28 14.81", "the path's end": "N69 9.95 4.14 10.25; N73 12.43 2.49 10.26; Ti82 9.84 4.08 12.35; Ti83 11.59 6.74 12.34; Ti85 14.95 0.83 12.55; Ti86 12.46 2.41 12.26; N93 12.84 0.41 12.37; N94 10.36 2.05 12.37; N95 12.01 4.58 12.54; N99 14.51 2.91 12.35; N103 7.84 3.71 12.38; N104 9.51 6.21 12.38; Hf105 11.77 4.80 14.59; C106 12.97 3.17 17.97; C107 12.63 4.47 17.25; N108 13.28 4.62 15.95; C109 14.67 4.97 16.05; H110 14.03 3.12 18.20; H111 12.42 3.09 18.92; H112 12.72 2.31 17.35; H113 12.87 5.33 17.90; H114 11.53 4.51 17.11; H115 15.11 5.07 15.05; H116 14.80 5.94 16.56; H117 15.27 4.23 16.58; C118 15.60 -1.16 15.84; C119 14.55 -0.16 15.36; N120 15.05 0.89 14.51; C121 15.87 1.83 15.22; H122 15.16 -1.94 16.47; H123 16.38 -0.66 16.43; H124 16.08 -1.65 14.98; H125 13.77 -0.70 14.80; H126 14.04 0.27 16.24; H127 15.46 2.03 16.23; H128 15.89 2.79 14.70; H129 16.91 1.50 15.35; C130 9.05 1.58 15.28; C131 10.15 2.64 15.41; N132 9.84 3.95 14.80; C133 8.62 4.48 15.38; H134 8.32 1.88 14.52; H135 8.47 1.48 16.20; H136 9.45 0.60 15.01; H137 10.35 2.78 16.49; H138 11.08 2.26 14.96; H139 8.41 5.48 14.99; H140 8.68 4.55 16.48; H141 7.75 3.86 15.13; C142 9.97 7.49 16.61; C143 10.23 7.52 15.11; N144 11.48 6.89 14.68; C145 12.60 7.63 15.25; H146 8.97 7.88 16.82; H147 10.68 8.09 17.17; H148 10.00 6.46 17.00; H149 10.25 8.57 14.78; H150 9.41 7.04 14.58; H151 12.67 7.53 16.34; H152 12.47 8.70 15.03; H153 13.55 7.31 14.81"}, "notes_on_the_results": {"doubts": ["In the saddle the molecule comes within 2.3 Å of its periodic image, so the values are those of a crowded layer.", "The program warned of the electronic state or energy of the adsorbed complex (density in vacuum)."]}, "run_times": ["search for the step's paths with the learned potential PET-MAD and D3(BJ) (153 atoms): 11,515 s on 16 vCPUs (AMD EPYC).", "first guesses at the step's saddles with the learned potential PET-MAD and D3(BJ) (153 atoms): 1,004 s on 16 vCPUs (AMD EPYC).", "searches for saddles and their ends with a learned potential, and not DFT, 3 runs (153 atoms): 37 to 758 s each on one shared H100.", "turning groups about their bonds, with no energies: 3 s on 4 vCPUs (Intel Xeon).", "relaxations with a learned potential, and not DFT, 2 runs (153 atoms): 53 to 54 s each on one shared H100.", "checks of the proposed structures with the learned potential PET-MAD and D3(BJ), 2 runs (153 atoms): 31 to 420 s each on 8 vCPUs (AMD EPYC).", "r²SCAN+rVV10 relaxation in our DFT code, with the learned potential PET-MAD choosing the steps, 9 runs (104 to 153 atoms): 175 to 612 s each on 16 vCPUs (AMD EPYC, Intel Xeon).", "r²SCAN+rVV10 single point in our DFT code, with a search for lower electronic states, 12 runs (104 to 153 atoms): 832 to 1,481 s each on 16 vCPUs (AMD EPYC).", "r²SCAN+rVV10 relaxation of a molecule in our DFT code, with the learned potential PET-MAD choosing the steps (49 atoms): 59 s on 16 vCPUs (AMD EPYC).", "r²SCAN+rVV10 single point of a molecule in our DFT code, with a search for lower electronic states (49 atoms): 69 s on 16 vCPUs (AMD EPYC).", "r²SCAN+rVV10 search for saddles and their ends in our DFT code, with the learned potential PET-MAD choosing the steps (153 atoms): 5,565 s on 16 vCPUs (AMD EPYC).", "search for the lowest product with the learned potential PET-MAD and D3(BJ) (153 atoms): 1,431 s on 16 vCPUs (AMD EPYC).", "rev-vdW-DF2 single point in our DFT code, with a search for lower electronic states, 2 runs (104 to 153 atoms): 595 to 609 s each on 16 vCPUs (AMD EPYC).", "RPBE single point in our DFT code, with a search for lower electronic states, 2 runs (104 to 153 atoms): 486 to 571 s each on 16 vCPUs (AMD EPYC).", "rev-vdW-DF2 single point of a molecule in our DFT code, with a search for lower electronic states (49 atoms): 48 s on 16 vCPUs (AMD EPYC).", "RPBE single point of a molecule in our DFT code, with a search for lower electronic states (49 atoms): 21 s on 16 vCPUs (AMD EPYC).", "rev-vdW-DF2 single points on 3 structures in our DFT code, with a search for lower electronic states (153 atoms): 1,992 s on 16 vCPUs (AMD EPYC).", "RPBE single points on 3 structures in our DFT code, with a search for lower electronic states (153 atoms): 1,635 s on 16 vCPUs (AMD EPYC).", "r²SCAN+rVV10 force constants by finite differences in our DFT code, 5 runs (49 to 153 atoms): 485 to 6,212 s each on 16 vCPUs (AMD EPYC, Intel Xeon)."]}